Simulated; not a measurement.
{"material": "amorphous SiO₂/largely crystalline HfO₂ with an oxide layer of 75% Yb and 25% Ba", "family": "dipole layers between amorphous silica and largely crystalline hafnia", "design": {"dopant": "Ba", "codopant": "Yb", "share": 75}, "added_cations_1e14_per_cm2": {"Ba": 1.81, "Yb": 5.44}, "method": "Learned potentials made this structure. NEP89 quenched the two films, and PET-MAD relaxed them, and then, with every mass set to 25 u, melted the middle of the stack at 5000 K, held it at 3200 K for 4.5 ps, cooled it to 1400 K in 9 ps and then to 100 K, and relaxed it. r²SCAN in VASP at 420 eV (PAW, Γ point, dipole correction) then relaxed it for up to 12 steps, towards 0.12 eV/Å. Atoms tagged 0 stayed where the potentials put them, and those tagged 2 moved as one body. A threshold shift is the vacuum step of a blank, which is the same stack with a layer of HfO₂, less this stack's. The learned potential is poor for open 4f shells, so it melted Lu in place of Yb, and only the DFT relaxation tells the two apart. There Yb is trivalent, with its 4f electrons held in the core, so their levels are left out of the gap. Our DFT code has no PAW file of Eu, Gd or Yb with 4f in the core, so VASP calculated these cells. The undoped ones are our DFT code's.", "check_against_measurements": "This method missed its check: for six elements, differences between mean shifts were 0.32 V off, where 0.25 was allowed and predicting no change gives 0.44. That supports a large change's direction, and not its size. The other quantities are unchecked. No measured shift was compared for Ba. No measured shift was compared for Yb.", "limits": "There is no silicon channel, gate metal or fixed charge, and the layer was put at the interface by hand. The potentials have no explicit long-range electrostatics. PET-MAD's energies favour large dipoles more than r²SCAN's do, so it probably exaggerates differences between layers. The slab's free faces can set its gap. The melt's height is fixed by an assumed volume for each oxide, which the added thickness mostly repeats.", "note": "This is one small glass. Its step scatters from glass to glass by 0.6 to 1.2 V, depending on the layer, so only the mean of many is a prediction. A state's shares are of its weight inside VASP's PAW spheres, and another division would give other shares.", "zero_of_the_shifts": "The blank only adds HfO₂ to HfO₂, which should shift nothing, yet its vacuum step lies 0.26 ± 0.05 V from that of the stack with no layer, for an unknown cause. So the zero of these shifts is unsure by about that much, and those from the blank were mostly more negative than the measured ones.", "threshold_shift_of_all_cells_V": {"mean": -0.688, "standard_error": 0.084, "cells": 128, "mean_from_the_stack_with_no_layer": -0.423}, "r2SCAN": {"vacuum_step_hafnia_less_silica_eV": -0.842, "slab_gap_eV": 4.001, "highest_filled_state_shares": {"O": 0.99, "Si": 0.01, "Hf": 0.0, "Yb": 0.0, "Ba": 0.0}, "lowest_empty_state_shares": {"O": 0.14, "Si": 0.0, "Hf": 0.76, "Yb": 0.1, "Ba": 0.0}, "threshold_shift_V": -0.777, "largest_force_left_eV_per_angstrom": 0.216, "dopants": {"Ba": {"effective_coordination_number": 6.18, "oxygen_bond_angstrom": 2.716, "share_of_its_oxygens_on_Si": 0.85, "share_of_its_oxygens_on_Hf": 0.46}, "Yb": {"effective_coordination_number": 5.21, "oxygen_bond_angstrom": 2.211, "share_of_its_oxygens_on_Si": 0.36, "share_of_its_oxygens_on_Hf": 0.82}}, "Si_O_Si_bridges": 41, "oxygens_on_one_Si": 14, "O_O_bonds": 0}, "structure_from_the_learned_potentials": {"cell_angstrom": [10.5, 10.5, 30.0], "elements": "O O O O O O Si Si O Si Si O Si Si O O O Si O O O O O Si O Si O O O O O O Si O O Si Si Si O Si O O O O Si O O O Si O O Si Si Si O Si O O O Si O Si O O O Si O O O Si O O O Hf O Hf O O Hf O O O O O Hf Hf O O O O O O Hf O Hf O O O O Hf O O O O O O Hf Hf Hf Hf O O Hf O O O Hf Hf O O O Hf O O O Hf Hf Hf O Hf O O O Hf Hf O O Hf O O O O O Hf Yb O Yb O O O O Ba Yb O Yb O O O O Yb O Ba Yb", "tags": "0100101101011100000011111000011001011101100101010000111000100011111111112112211222121222121121121111222111121211222221222121222221211211121121111111111111111111111", "positions_angstrom": [[6.141, 8.973, 7.759], [10.246, 3.652, 11.931], [9.391, 1.949, 9.519], [10.166, 5.298, 6.713], [0.833, 7.614, 10.266], [6.963, 2.756, 8.871], [8.327, 3.206, 9.6], [10.388, 6.182, 16.18], [1.742, 6.793, 5.941], [4.332, 10.309, 10.915], [8.683, 5.002, 7.319], [8.956, 0.084, 11.627], [8.9, 4.598, 12.012], [2.925, 10.356, 13.735], [5.403, 3.307, 6.913], [3.148, 7.397, 8.117], [1.824, 9.548, 8.442], [3.17, 6.574, 6.713], [3.683, 3.306, 8.891], [4.172, 9.455, 9.508], [4.464, 1.476, 10.689], [10.318, 8.243, 12.494], [9.313, 6.045, 11.372], [3.865, 3.024, 10.482], [3.658, 6.323, 10.935], [0.199, 6.823, 6.463], [8.494, 9.266, 7.035], [4.538, 7.1, 5.984], [6.724, 8.22, 5.463], [3.043, 8.79, 14.143], [1.698, 2.209, 16.082], [7.877, 6.436, 7.097], [0.592, 8.653, 9.029], [2.408, 3.375, 11.196], [10.077, 9.801, 9.512], [9.036, 0.388, 10.016], [0.175, 6.922, 11.57], [8.025, 10.185, 15.472], [7.638, 0.006, 9.273], [6.205, 8.028, 12.017], [6.789, 9.066, 15.444], [3.407, 5.007, 6.964], [8.854, 4.558, 8.892], [1.189, 5.727, 12.169], [5.357, 8.448, 6.402], [8.057, 4.745, 13.361], [4.016, 9.436, 6.744], [1.695, 3.481, 13.668], [8.147, 7.855, 6.253], [7.968, 3.675, 6.633], [6.979, 1.038, 6.926], [7.304, 10.127, 7.746], [1.063, 2.215, 14.618], [4.996, 5.719, 10.408], [8.941, 9.872, 14.143], [4.506, 4.257, 7.88], [0.11, 7.644, 7.865], [5.345, 5.358, 8.793], [5.618, 9.498, 11.548], [3.329, 9.028, 8.192], [9.567, 7.525, 5.485], [6.842, 2.643, 7.261], [7.917, 3.634, 11.106], [0.144, 7.399, 17.284], [3.231, 10.346, 12.11], [9.043, 9.274, 12.652], [4.985, 4.087, 11.083], [1.594, 0.795, 13.883], [6.194, 6.745, 10.974], [1.287, 4.032, 12.194], [9.252, 6.558, 15.142], [7.782, 8.297, 12.346], [10.396, 3.614, 24.535], [4.627, 8.791, 15.562], [3.913, 3.511, 17.245], [10.394, 10.304, 23.009], [5.145, 9.186, 22.722], [3.668, 7.776, 20.591], [7.2, 8.359, 17.669], [5.144, 6.464, 22.523], [5.145, 3.934, 22.713], [6.893, 3.615, 24.532], [1.454, 6.083, 15.664], [8.644, 9.189, 22.716], [5.186, 1.357, 20.416], [6.895, 5.053, 23.003], [10.397, 6.42, 24.474], [10.392, 1.171, 24.486], [3.561, 2.609, 20.387], [1.644, 9.184, 22.718], [10.433, 7.742, 20.454], [9.05, 2.812, 18.793], [1.644, 7.712, 24.106], [3.434, 0.063, 20.884], [3.217, 4.131, 19.057], [8.646, 3.939, 22.72], [7.569, 1.242, 15.529], [5.394, 9.048, 17.557], [7.007, 3.876, 17.242], [2.411, 7.091, 17.154], [5.152, 1.213, 22.525], [8.645, 6.467, 22.52], [3.392, 8.86, 24.537], [6.81, 6.598, 16.763], [6.546, 7.465, 19.511], [8.714, 9.752, 16.908], [5.073, 6.367, 20.329], [1.645, 2.465, 24.111], [8.491, 7.064, 20.431], [5.144, 7.713, 24.109], [8.708, 5.621, 19.084], [0.004, 0.287, 20.612], [10.397, 5.051, 23.003], [3.395, 6.418, 24.478], [1.649, 6.461, 22.52], [10.393, 8.862, 24.533], [3.395, 10.298, 23.008], [5.312, 5.107, 16.847], [6.894, 6.421, 24.477], [6.895, 8.862, 24.535], [8.646, 1.219, 22.525], [1.832, 1.299, 20.308], [1.647, 3.932, 22.716], [5.341, 4.55, 19.188], [3.396, 3.612, 24.534], [3.396, 5.05, 23.003], [8.644, 7.717, 24.105], [5.146, 2.467, 24.107], [3.397, 1.17, 24.478], [7.289, 4.101, 19.246], [1.641, 1.212, 22.528], [6.961, 5.412, 20.945], [9.98, 2.41, 14.763], [6.895, 10.304, 23.01], [10.445, 4.413, 18.995], [1.963, 0.324, 18.582], [6.728, 10.461, 20.894], [8.645, 2.466, 24.112], [1.387, 2.999, 19.228], [8.516, 8.828, 19.269], [6.899, 1.172, 24.485], [0.098, 5.146, 20.87], [3.281, 5.251, 20.855], [1.759, 6.794, 20.452], [8.826, 2.84, 16.475], [1.931, 8.138, 18.916], [7.252, 6.399, 14.586], [3.974, 6.208, 18.288], [4.066, 0.433, 14.863], [3.026, 9.044, 16.823], [5.628, 7.561, 13.47], [6.405, 2.722, 13.508], [3.336, 1.331, 16.907], [4.163, 6.854, 15.897], [3.724, 9.356, 19.009], [6.885, 2.475, 20.302], [5.704, 4.794, 14.912], [10.046, 4.714, 16.934], [4.706, 0.837, 18.587], [8.466, 0.984, 20.339], [1.639, 5.549, 18.704], [3.381, 6.146, 13.516], [0.064, 9.128, 18.66]]}, "structure_after_r2SCAN": {"cell_angstrom": [10.5, 10.5, 30.0], "elements": "O O O O O O Si Si O Si Si O Si Si O O O Si O O O O O Si O Si O O O O O O Si O O Si Si Si O Si O O O O Si O O O Si O O Si Si Si O Si O O O Si O Si O O O Si O O O Si O O O Hf O Hf O O Hf O O O O O Hf Hf O O O O O O Hf O Hf O O O O Hf O O O O O O Hf Hf Hf Hf O O Hf O O O Hf Hf O O O Hf O O O Hf Hf Hf O Hf O O O Hf Hf O O Hf O O O O O Hf Yb O Yb O O O O Ba Yb O Yb O O O O Yb O Ba Yb", "tags": "0100101101011100000011111000011001011101100101010000111000100011111111112112211222121222121121121111222111121211222221222121222221211211121121111111111111111111111", "positions_angstrom": [[6.141, 8.973, 7.759], [10.375, 3.58, 11.851], [9.391, 1.949, 9.519], [10.166, 5.298, 6.713], [0.8, 7.558, 10.22], [6.963, 2.756, 8.871], [8.332, 3.208, 9.613], [10.583, 6.382, 15.835], [1.742, 6.793, 5.941], [4.428, 10.36, 10.84], [8.683, 5.002, 7.319], [8.98, 0.113, 11.602], [9.02, 4.462, 12.095], [3.077, 10.394, 13.589], [5.403, 3.307, 6.913], [3.148, 7.397, 8.117], [1.824, 9.548, 8.442], [3.17, 6.574, 6.713], [3.683, 3.306, 8.891], [4.172, 9.455, 9.508], [4.615, 1.521, 10.631], [10.407, 8.269, 12.42], [9.331, 5.979, 11.533], [3.947, 3.039, 10.46], [3.672, 6.394, 10.815], [0.199, 6.823, 6.463], [8.494, 9.266, 7.035], [4.538, 7.1, 5.984], [6.724, 8.22, 5.463], [3.222, 8.837, 13.962], [1.906, 2.335, 15.963], [7.877, 6.436, 7.097], [0.592, 8.653, 9.029], [2.498, 3.335, 11.155], [10.077, 9.801, 9.512], [9.045, 0.397, 10.004], [0.203, 6.89, 11.568], [8.196, 10.421, 15.305], [7.638, 0.006, 9.273], [6.293, 8.116, 11.974], [6.954, 9.336, 15.254], [3.407, 5.007, 6.964], [8.854, 4.558, 8.892], [1.267, 5.709, 12.083], [5.357, 8.448, 6.402], [8.286, 4.495, 13.521], [4.016, 9.436, 6.744], [1.881, 3.539, 13.59], [8.147, 7.855, 6.253], [7.968, 3.675, 6.633], [6.979, 1.038, 6.926], [7.304, 10.127, 7.746], [1.27, 2.256, 14.51], [5.026, 5.764, 10.384], [9.167, 9.964, 14.07], [4.506, 4.257, 7.88], [0.11, 7.644, 7.865], [5.345, 5.358, 8.793], [5.723, 9.571, 11.475], [3.329, 9.028, 8.192], [9.567, 7.525, 5.485], [6.842, 2.643, 7.261], [7.97, 3.614, 11.14], [0.323, 7.59, 16.942], [3.279, 10.413, 11.959], [9.157, 9.308, 12.612], [5.028, 4.146, 11.068], [1.772, 0.831, 13.808], [6.225, 6.776, 10.997], [1.394, 4.034, 12.126], [9.441, 6.735, 14.788], [7.877, 8.326, 12.324], [10.658, 3.74, 24.143], [4.877, 8.851, 15.31], [4.13, 3.644, 16.918], [10.656, 10.43, 22.618], [5.407, 9.312, 22.33], [3.904, 7.872, 20.254], [7.418, 8.468, 17.385], [5.406, 6.59, 22.131], [5.407, 4.06, 22.321], [7.155, 3.741, 24.14], [1.645, 6.287, 15.323], [8.906, 9.315, 22.325], [5.453, 1.478, 20.042], [7.157, 5.179, 22.611], [10.659, 6.546, 24.083], [10.654, 1.297, 24.095], [3.831, 2.712, 19.963], [1.906, 9.31, 22.326], [10.692, 7.866, 20.12], [9.252, 2.99, 18.363], [1.906, 7.838, 23.715], [3.701, 0.206, 20.526], [3.431, 4.258, 18.716], [8.908, 4.065, 22.329], [7.702, 1.461, 15.24], [5.578, 9.021, 17.316], [7.183, 4.104, 16.883], [2.601, 7.252, 16.847], [5.414, 1.339, 22.134], [8.907, 6.593, 22.128], [3.654, 8.986, 24.145], [6.993, 6.769, 16.384], [6.799, 7.543, 19.173], [8.857, 10.036, 16.759], [5.309, 6.479, 19.981], [1.907, 2.591, 23.72], [8.776, 7.145, 20.073], [5.406, 7.839, 23.718], [8.951, 5.746, 18.689], [0.251, 0.424, 20.23], [10.659, 5.177, 22.612], [3.657, 6.544, 24.087], [1.911, 6.587, 22.129], [10.655, 8.988, 24.142], [3.657, 10.424, 22.617], [5.462, 5.254, 16.554], [7.156, 6.547, 24.086], [7.157, 8.988, 24.144], [8.908, 1.345, 22.134], [2.088, 1.452, 19.97], [1.909, 4.058, 22.325], [5.563, 4.687, 18.84], [3.658, 3.738, 24.142], [3.658, 5.176, 22.612], [8.906, 7.843, 23.713], [5.408, 2.593, 23.716], [3.659, 1.296, 24.086], [7.512, 4.25, 18.874], [1.903, 1.338, 22.137], [7.224, 5.508, 20.569], [10.194, 2.379, 14.555], [7.157, 10.43, 22.619], [10.67, 4.544, 18.606], [2.227, 0.46, 18.279], [6.995, 10.602, 20.506], [8.907, 2.592, 23.72], [1.595, 3.158, 18.975], [8.766, 8.894, 18.963], [7.161, 1.298, 24.094], [0.306, 5.278, 20.486], [3.517, 5.358, 20.491], [1.991, 6.906, 20.088], [8.959, 3.124, 16.045], [2.148, 8.272, 18.589], [7.444, 6.413, 14.318], [4.16, 6.321, 17.999], [4.296, 0.52, 14.589], [3.251, 9.215, 16.532], [5.728, 7.707, 13.444], [6.244, 2.701, 13.415], [3.552, 1.349, 16.655], [4.318, 6.961, 15.676], [3.953, 9.451, 18.717], [7.124, 2.611, 19.904], [5.77, 4.931, 14.611], [10.268, 4.901, 16.558], [5.012, 0.905, 18.228], [8.714, 1.134, 19.93], [1.843, 5.689, 18.323], [3.505, 6.167, 13.39], [0.293, 9.289, 18.364]]}, "run_times": ["melt and quench of 2 cells with the learned potential PET-MAD, 64 runs (163 atoms): 3,443 to 9,035 s each on 4 vCPUs (AMD EPYC, Intel Xeon).", "r²SCAN relaxation in VASP, 128 runs (163 atoms): 1,469 to 5,126 s each on 16 vCPUs (AMD EPYC, Intel Xeon).", "HSE06 single point in VASP, 4 runs (163 atoms): 1,320 to 2,649 s each on 16 vCPUs (AMD EPYC, Intel Xeon)."]}